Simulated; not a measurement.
{"formula": "DyMoO4F", "space_group": "P2_1/c", "property": "infrared spectrum", "method": {"name": "r²SCAN, from the harmonic vibrations at Γ and the Born charges", "program": "our DFT code", "known_error": "In our tests of r²SCAN on 200 measured infrared and Raman lines of 41 crystals, half of the frequencies were within 1.6% and nine in ten within 7%, soft ones worst, but no intensity was compared with a measurement; none of those tests used our PAW files with 4f in the core."}, "notes": ["By symmetry, the optical modes are 21Ag + 21Bg, seen in Raman spectra alone; and 20Au + 19Bu, seen in infrared spectra alone.", "Only a few kinds of bond are examined in naming a mode's motion, so it may also stretch others.", "The lines are at their harmonic, transverse frequencies. Stability away from Γ wasn't calculated. Intensities are areas, averaged over directions and for a mole of the formula as it's written. A relative one has the largest as 100, and is null where symmetry forbids the line. Brackets give the direction of the field that is absorbed. Only the main shares of the kinetic energy are given.", "The remaining notes are on the crystal's structure and ground state.", "Dy is calculated as trivalent, with its 4f electrons held in the core, so their moment and levels are left out. Its PAW file is pslibrary's, regenerated with an added f projector that was set by agreement with VASP.", "The gap in r²SCAN is usually too narrow, but the 4f levels that are left out, above all Pr's and Tb's, can really lie inside a wide gap, and make the real one narrower still."], "values": {"infrared_active_lines": 39, "strongest_line_cm-1": 732, "its_intensity_km_per_mol": 1236, "total_intensity_km_per_mol": 5022, "highest_polar_longitudinal_frequency_cm-1": 995, "lines": [{"frequency_cm-1": 48, "symmetry": "Au (∥ b)", "relative_intensity": 0, "raman_active": false, "kinetic_energy": "Dy 53%, Mo 26%"}, {"frequency_cm-1": 57, "symmetry": "Au (∥ b)", "relative_intensity": 0, "raman_active": false, "kinetic_energy": "Dy 59%, Mo 21%"}, {"frequency_cm-1": 83, "symmetry": "Bg", "relative_intensity": null, "raman_active": true, "kinetic_energy": "O 59%, Mo 38%"}, {"frequency_cm-1": 93, "symmetry": "Ag", "relative_intensity": null, "raman_active": true, "kinetic_energy": "Mo 58%, O 26%, Dy 16%", "motion": "shifts MoO₄ groups"}, {"frequency_cm-1": 98, "symmetry": "Ag", "relative_intensity": null, "raman_active": true, "kinetic_energy": "O 39%, Mo 31%, Dy 29%"}, {"frequency_cm-1": 103, "symmetry": "Ag", "relative_intensity": null, "raman_active": true, "kinetic_energy": "Dy 66%, Mo 19%"}, {"frequency_cm-1": 105, "symmetry": "Bu (⊥ b)", "relative_intensity": 0, "raman_active": false, "kinetic_energy": "Dy 49%, Mo 24%, O 23%"}, {"frequency_cm-1": 109, "symmetry": "Au (∥ b)", "relative_intensity": 0, "raman_active": false, "kinetic_energy": "O 39%, F 39%, Mo 18%"}, {"frequency_cm-1": 111, "symmetry": "Bg", "relative_intensity": null, "raman_active": true, "kinetic_energy": "Dy 44%, Mo 32%, O 23%"}, {"frequency_cm-1": 116, "symmetry": "Bu (⊥ b)", "relative_intensity": 3, "raman_active": false, "kinetic_energy": "F 51%, Dy 23%"}, {"frequency_cm-1": 122, "symmetry": "Bg", "relative_intensity": null, "raman_active": true, "kinetic_energy": "Dy 77%"}, {"frequency_cm-1": 125, "symmetry": "Ag", "relative_intensity": null, "raman_active": true, "kinetic_energy": "Dy 79%"}, {"frequency_cm-1": 127, "symmetry": "Bg", "relative_intensity": null, "raman_active": true, "kinetic_energy": "Dy 75%"}, {"frequency_cm-1": 137, "symmetry": "Au (∥ b)", "relative_intensity": 0, "raman_active": false, "kinetic_energy": "Mo 39%, O 27%, Dy 26%"}, {"frequency_cm-1": 144, "symmetry": "Bu (⊥ b)", "relative_intensity": 9, "raman_active": false, "kinetic_energy": "Dy 37%, O 36%, Mo 24%"}, {"frequency_cm-1": 145, "symmetry": "Bg", "relative_intensity": null, "raman_active": true, "kinetic_energy": "F 52%, O 28%"}, {"frequency_cm-1": 148, "symmetry": "Ag", "relative_intensity": null, "raman_active": true, "kinetic_energy": "F 61%, Dy 17%, O 17%"}, {"frequency_cm-1": 152, "symmetry": "Au (∥ b)", "relative_intensity": 0, "raman_active": false, "kinetic_energy": "Dy 35%, O 34%, Mo 26%"}, {"frequency_cm-1": 159, "symmetry": "Bu (⊥ b)", "relative_intensity": 15, "raman_active": false, "kinetic_energy": "Dy 39%, Mo 32%, O 25%"}, {"frequency_cm-1": 161, "symmetry": "Bg", "relative_intensity": null, "raman_active": true, "kinetic_energy": "O 58%, Mo 39%", "motion": "shifts MoO₄ groups"}, {"frequency_cm-1": 162, "symmetry": "Au (∥ b)", "relative_intensity": 5, "raman_active": false, "kinetic_energy": "O 62%, Dy 20%"}, {"frequency_cm-1": 164, "symmetry": "Ag", "relative_intensity": null, "raman_active": true, "kinetic_energy": "O 87%", "motion": "turns MoO₄ groups"}, {"frequency_cm-1": 167, "symmetry": "Bg", "relative_intensity": null, "raman_active": true, "kinetic_energy": "Dy 53%, Mo 21%, O 16%"}, {"frequency_cm-1": 169, "symmetry": "Bu (⊥ b)", "relative_intensity": 5, "raman_active": false, "kinetic_energy": "Mo 33%, O 28%, Dy 21%"}, {"frequency_cm-1": 177, "symmetry": "Ag", "relative_intensity": null, "raman_active": true, "kinetic_energy": "Dy 52%, O 22%, Mo 20%"}, {"frequency_cm-1": 196, "symmetry": "Ag", "relative_intensity": null, "raman_active": true, "kinetic_energy": "O 34%, Mo 33%, Dy 20%"}, {"frequency_cm-1": 197, "symmetry": "Au (∥ b)", "relative_intensity": 7, "raman_active": false, "kinetic_energy": "O 50%, Mo 25%, Dy 20%"}, {"frequency_cm-1": 207, "symmetry": "Au (∥ b)", "relative_intensity": 1, "raman_active": false, "kinetic_energy": "O 65%, F 16%", "motion": "turns MoO₄ groups"}, {"frequency_cm-1": 209, "symmetry": "Bg", "relative_intensity": null, "raman_active": true, "kinetic_energy": "O 57%, Mo 23%, F 16%"}, {"frequency_cm-1": 209, "symmetry": "Bu (⊥ b)", "relative_intensity": 0, "raman_active": false, "kinetic_energy": "O 92%", "motion": "turns MoO₄ groups"}, {"frequency_cm-1": 220, "symmetry": "Bg", "relative_intensity": null, "raman_active": true, "kinetic_energy": "O 49%, Dy 24%, Mo 23%"}, {"frequency_cm-1": 231, "symmetry": "Bu (⊥ b)", "relative_intensity": 6, "raman_active": false, "kinetic_energy": "O 60%, F 16%"}, {"frequency_cm-1": 234, "symmetry": "Ag", "relative_intensity": null, "raman_active": true, "kinetic_energy": "O 74%"}, {"frequency_cm-1": 242, "symmetry": "Ag", "relative_intensity": null, "raman_active": true, "kinetic_energy": "O 82%", "motion": "turns MoO₄ groups"}, {"frequency_cm-1": 243, "symmetry": "Bg", "relative_intensity": null, "raman_active": true, "kinetic_energy": "O 81%", "motion": "turns MoO₄ groups"}, {"frequency_cm-1": 244, "symmetry": "Bu (⊥ b)", "relative_intensity": 2, "raman_active": false, "kinetic_energy": "O 83%", "motion": "turns MoO₄ groups"}, {"frequency_cm-1": 244, "symmetry": "Au (∥ b)", "relative_intensity": 0, "raman_active": false, "kinetic_energy": "O 58%, F 27%"}, {"frequency_cm-1": 283, "symmetry": "Bu (⊥ b)", "relative_intensity": 1, "raman_active": false, "kinetic_energy": "O 86%", "motion": "bends MoO₄ groups"}, {"frequency_cm-1": 289, "symmetry": "Bu (⊥ b)", "relative_intensity": 0, "raman_active": false, "kinetic_energy": "O 48%, F 41%"}, {"frequency_cm-1": 289, "symmetry": "Au (∥ b)", "relative_intensity": 6, "raman_active": false, "kinetic_energy": "F 65%, O 25%", "motion": "stretches Dy–F"}, {"frequency_cm-1": 295, "symmetry": "Ag", "relative_intensity": null, "raman_active": true, "kinetic_energy": "O 71%, F 19%", "motion": "bends MoO₄ groups"}, {"frequency_cm-1": 295, "symmetry": "Bg", "relative_intensity": null, "raman_active": true, "kinetic_energy": "O 50%, F 47%", "motion": "stretches Dy–F"}, {"frequency_cm-1": 313, "symmetry": "Au (∥ b)", "relative_intensity": 3, "raman_active": false, "kinetic_energy": "O 86%", "motion": "bends MoO₄ groups"}, {"frequency_cm-1": 319, "symmetry": "Ag", "relative_intensity": null, "raman_active": true, "kinetic_energy": "O 45%, F 43%"}, {"frequency_cm-1": 319, "symmetry": "Bg", "relative_intensity": null, "raman_active": true, "kinetic_energy": "O 72%, F 26%", "motion": "bends MoO₄ groups"}, {"frequency_cm-1": 321, "symmetry": "Bu (⊥ b)", "relative_intensity": 10, "raman_active": false, "kinetic_energy": "O 45%, F 43%", "motion": "stretches Dy–F"}, {"frequency_cm-1": 328, "symmetry": "Ag", "relative_intensity": null, "raman_active": true, "kinetic_energy": "O 75%, F 15%", "motion": "bends MoO₄ groups"}, {"frequency_cm-1": 340, "symmetry": "Au (∥ b)", "relative_intensity": 0, "raman_active": false, "kinetic_energy": "O 81%", "motion": "bends MoO₄ groups"}, {"frequency_cm-1": 349, "symmetry": "Bg", "relative_intensity": null, "raman_active": true, "kinetic_energy": "O 73%, Mo 20%", "motion": "bends MoO₄ groups"}, {"frequency_cm-1": 351, "symmetry": "Au (∥ b)", "relative_intensity": 5, "raman_active": false, "kinetic_energy": "F 46%, O 45%", "motion": "stretches Dy–F"}, {"frequency_cm-1": 362, "symmetry": "Ag", "relative_intensity": null, "raman_active": true, "kinetic_energy": "O 52%, F 40%"}, {"frequency_cm-1": 366, "symmetry": "Bu (⊥ b)", "relative_intensity": 4, "raman_active": false, "kinetic_energy": "O 51%, F 35%"}, {"frequency_cm-1": 376, "symmetry": "Bg", "relative_intensity": null, "raman_active": true, "kinetic_energy": "F 49%, O 47%"}, {"frequency_cm-1": 376, "symmetry": "Au (∥ b)", "relative_intensity": 0, "raman_active": false, "kinetic_energy": "O 85%", "motion": "bends MoO₄ groups"}, {"frequency_cm-1": 383, "symmetry": "Bu (⊥ b)", "relative_intensity": 1, "raman_active": false, "kinetic_energy": "O 81%", "motion": "bends MoO₄ groups"}, {"frequency_cm-1": 388, "symmetry": "Ag", "relative_intensity": null, "raman_active": true, "kinetic_energy": "O 75%, F 20%", "motion": "bends MoO₄ groups"}, {"frequency_cm-1": 396, "symmetry": "Bg", "relative_intensity": null, "raman_active": true, "kinetic_energy": "O 78%, F 15%", "motion": "bends MoO₄ groups"}, {"frequency_cm-1": 423, "symmetry": "Bu (⊥ b)", "relative_intensity": 8, "raman_active": false, "kinetic_energy": "O 86%", "motion": "bends MoO₄ groups"}, {"frequency_cm-1": 423, "symmetry": "Bg", "relative_intensity": null, "raman_active": true, "kinetic_energy": "O 57%, F 42%", "motion": "stretches Dy–O and Dy–F"}, {"frequency_cm-1": 424, "symmetry": "Ag", "relative_intensity": null, "raman_active": true, "kinetic_energy": "O 50%, F 49%", "motion": "stretches Dy–O and Dy–F"}, {"frequency_cm-1": 424, "symmetry": "Au (∥ b)", "relative_intensity": 1, "raman_active": false, "kinetic_energy": "O 86%", "motion": "bends MoO₄ groups"}, {"frequency_cm-1": 432, "symmetry": "Ag", "relative_intensity": null, "raman_active": true, "kinetic_energy": "O 90%", "motion": "bends MoO₄ groups"}, {"frequency_cm-1": 437, "symmetry": "Bg", "relative_intensity": null, "raman_active": true, "kinetic_energy": "O 89%", "motion": "bends MoO₄ groups"}, {"frequency_cm-1": 470, "symmetry": "Bu (⊥ b)", "relative_intensity": 4, "raman_active": false, "kinetic_energy": "O 72%, F 27%", "motion": "stretches Dy–O"}, {"frequency_cm-1": 474, "symmetry": "Au (∥ b)", "relative_intensity": 5, "raman_active": false, "kinetic_energy": "O 71%, F 27%", "motion": "stretches Dy–O"}, {"frequency_cm-1": 732, "symmetry": "Bu (⊥ b)", "relative_intensity": 100, "raman_active": false, "kinetic_energy": "O 78%, Mo 22%", "motion": "stretches Mo–O antisymmetrically"}, {"frequency_cm-1": 733, "symmetry": "Au (∥ b)", "relative_intensity": 0, "raman_active": false, "kinetic_energy": "O 77%, Mo 23%", "motion": "stretches Mo–O antisymmetrically"}, {"frequency_cm-1": 767, "symmetry": "Au (∥ b)", "relative_intensity": 70, "raman_active": false, "kinetic_energy": "O 83%, Mo 17%", "motion": "stretches Mo–O antisymmetrically"}, {"frequency_cm-1": 771, "symmetry": "Bg", "relative_intensity": null, "raman_active": true, "kinetic_energy": "O 82%, Mo 18%", "motion": "stretches Mo–O antisymmetrically"}, {"frequency_cm-1": 772, "symmetry": "Ag", "relative_intensity": null, "raman_active": true, "kinetic_energy": "O 82%, Mo 18%", "motion": "stretches Mo–O antisymmetrically"}, {"frequency_cm-1": 813, "symmetry": "Ag", "relative_intensity": null, "raman_active": true, "kinetic_energy": "O 83%, Mo 17%", "motion": "stretches Mo–O antisymmetrically"}, {"frequency_cm-1": 818, "symmetry": "Bu (⊥ b)", "relative_intensity": 12, "raman_active": false, "kinetic_energy": "O 83%, Mo 16%", "motion": "stretches Mo–O"}, {"frequency_cm-1": 821, "symmetry": "Bg", "relative_intensity": null, "raman_active": true, "kinetic_energy": "O 85%", "motion": "stretches Mo–O antisymmetrically"}, {"frequency_cm-1": 865, "symmetry": "Bu (⊥ b)", "relative_intensity": 61, "raman_active": false, "kinetic_energy": "O 81%, Mo 19%", "motion": "stretches Mo–O antisymmetrically"}, {"frequency_cm-1": 868, "symmetry": "Ag", "relative_intensity": null, "raman_active": true, "kinetic_energy": "O 80%, Mo 20%", "motion": "stretches Mo–O antisymmetrically"}, {"frequency_cm-1": 918, "symmetry": "Au (∥ b)", "relative_intensity": 40, "raman_active": false, "kinetic_energy": "O 83%, Mo 17%", "motion": "stretches Mo–O antisymmetrically"}, {"frequency_cm-1": 944, "symmetry": "Bg", "relative_intensity": null, "raman_active": true, "kinetic_energy": "O 91%", "motion": "stretches Mo–O"}, {"frequency_cm-1": 952, "symmetry": "Au (∥ b)", "relative_intensity": 7, "raman_active": false, "kinetic_energy": "O 95%", "motion": "stretches Mo–O"}, {"frequency_cm-1": 958, "symmetry": "Ag", "relative_intensity": null, "raman_active": true, "kinetic_energy": "O 96%", "motion": "stretches Mo–O"}, {"frequency_cm-1": 959, "symmetry": "Bu (⊥ b)", "relative_intensity": 11, "raman_active": false, "kinetic_energy": "O 95%", "motion": "stretches Mo–O"}, {"frequency_cm-1": 994, "symmetry": "Bg", "relative_intensity": null, "raman_active": true, "kinetic_energy": "O 86%", "motion": "stretches Mo–O antisymmetrically"}]}, "structure": {"cell": {"a": 5.197, "b": 12.27, "c": 6.642, "beta": 113.11}, "sites": [["Dy", "4e", 0.1386, 0.0513, 0.3003], ["Mo", "4e", 0.4221, 0.1434, 0.8707], ["O", "4e", 0.1922, 0.0655, 0.9618], ["O", "4e", 0.2627, 0.6535, 0.4064], ["O", "4e", 0.308, 0.2234, 0.2939], ["O", "4e", 0.4959, 0.0692, 0.6638], ["F", "4e", 0.0443, 0.5986, 0.9622]], "relaxed_in": "r²SCAN", "starting_structure": "a calculated one from the Materials Project"}, "ground_state": {"method": "r²SCAN", "program": "our DFT code", "energy_above_hull_meV_per_atom": 0, "magnetic_order_without_4f_moments": "none"}, "notes_on_the_results": {"notes": ["The Born charges, as means over directions and each element's atoms, are 4.45 for Dy, 4.35 for Mo, −1.86 for O and −1.34 for F. A line's dipole needn't follow from the mean Born charges, since their principal values run from −4.04 to −0.60 for O and from −1.74 to −0.95 for F."]}, "run_times": {"this_property": ["Our DFT code, r²SCAN DFPT Γ-point phonons, permittivity and Born charges with their ground state (28 atoms, 24 k-points): 14 min on 16 vCPUs (AMD EPYC)."]}}